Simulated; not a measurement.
{"formula": "Ni3Pt", "space_group": "Pmmn", "property": "magnetocrystalline anisotropy and orbital moments", "method": {"name": "r²SCAN with spin–orbit coupling, in the projected form, by second variation, summed by tetrahedra, without the spins' canting", "program": "dft", "known_error": "On 20 ferromagnetic metals in our tests, given their measured structures and orders, it had the measured easy direction for 16 and the anisotropy constant within a factor of two for 10, but another order can reverse its sign. r²SCAN has no unique form for spins that can tilt. On 60 random magnets with small cells, in the DFT code but with smearing, older PAW data and coarser k-meshes, the spin–orbit part in its multicollinear form, which we trust less, differed from the projected form's by a median of 21%, and had the other sign for 6."}, "notes": ["The anisotropy field is 2K/M, the magnetic hardness is √(K/μ₀M²), and the bound on the energy product is for a coercivity as large as that field.", "With so heavy an element, second variation can be a third off a self-consistent result.", "The anisotropy is for 0 K, and includes the dipolar energy. We haven't tested the orbital moments against measurements.", "An element's sites are numbered as they come in the structure.", "The remaining notes are on the crystal's structure and ground state.", "r²SCAN can give a metal moments that are too large, or that the real one lacks, and can choose the wrong order."], "values": {"anisotropy_constant_MJ_per_m3": 4.43, "anisotropy_energy_meV_per_magnetic_atom": 0.44, "easy_axis": "c", "hard_axis": "b", "direction_is_clear_of_the_k_point_error": true, "anisotropy_field_T": 16, "magnetic_hardness_parameter": 3.43, "bound_on_the_energy_product_kJ_per_m3": 94, "spin_magnetisation_T": 0.69, "orbital_moments_μB": {"spins along c": {"Ni1": 0.028, "Ni2": 0.048, "Pt": 0.11}, "spins along a": {"Ni1": 0.03, "Ni2": 0.039, "Pt": 0.109}}}, "measured": ["Measured on Ni0.75Pt0.25 (alloy): saturation moment per atom 0.44 μB."], "structure": {"origin_choice": 2, "cell": {"a": 4.186, "b": 5.132, "c": 4.428}, "sites": [["Ni", "2a", 0.25, 0.25, 0.1832], ["Ni", "4e", 0.25, 0.0003, 0.6683], ["Pt", "2b", 0.25, 0.75, 0.1645]], "relaxed_in": "r²SCAN", "starting_structure": "a calculated one from the Alexandria database"}, "ground_state": {"method": "r²SCAN", "program": "dft", "energy_above_hull_meV_per_atom": 39, "magnetic_order": "ferromagnetic"}, "notes_on_the_results": {"notes": ["Spin–orbit coupling is added to the collinear state by second variation. In r²SCAN the spin moments within atomic spheres are Ni1 0.86, Ni2 0.88, Pt 0.41 μB. The magnetic atoms are taken to be those of Ni1 and Ni2.", "The easiest direction is c. Spins along a cost 0.44 meV per magnetic atom more, and along b, the hardest, 0.51. The barrier between the first two is K = 4.43 MJ/m³, to within about 0.12 from the k-points and how they are summed.", "In meV per magnetic atom, the energy along a less that along c is made of +0.41 from spin–orbit coupling in second variation with smearing, +0.02 from removing the smearing and +0.00 from the dipolar fields between the atoms (without a sample's shape). Half the change in each element's spin–orbit energy is Ni −0.07, Pt +0.43. That splits what two elements cause together equally between them, and would add up to the first part if second order were exact.", "Orbital moments are means over a site's atoms, projected on orthogonalised (Löwdin) atomic orbitals, in second variation, and positive where parallel to the atom's spin.", "The dipolar part is summed over the spin density of the run without spin–orbit coupling. It leaves out each atom's field on itself, taking an atom to be all the points that lie nearest to it.", "In its projected form, r²SCAN sees the spin density only along the direction that is being tested, so a tilt of the spins away from that direction has no exchange field. Symmetry lets the spins cant when they lie along some of these directions. The projected form leaves out the energy of that canting, which can exceed the whole anisotropy, and reverse its sign.", "The finest k-mesh has 11,664 points. The directions' energies are summed on it by tetrahedra, which have no smearing but converge more slowly with the k-mesh. The density, the spin and orbital moments and the elements' shares have a Gaussian smearing of 0.1 eV. The PAW data and the cutoff, of 627 eV, are the defaults of the DFT code.", "The remaining notes are on the crystal's structure and ground state.", "The crystal lies 39 meV per atom above another structure of this formula, one from the Materials Project in space group Pm-3m."]}, "run_times": {"this_property": ["r²SCAN single point (8 atoms, 432 k-points, spin-polarised): 86 s on 4 vCPUs (Intel Xeon).", "NumPy and SciPy, dipolar sum over the spin density: 8 s on 4 vCPUs (Intel Xeon).", "r²SCAN single point with force-theorem magnetic anisotropy, continued from the converged state, 2 runs (8 atoms, 432 k-points, spin-polarised): 11 min (3,456-point k-mesh for the non-self-consistent bands) and 30 min (11,664-point k-mesh for the non-self-consistent bands) on 4 vCPUs (Intel Xeon).", "Together these used 2.8 vCPU-hours."]}}